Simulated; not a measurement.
{"formula": "Ti2AlC", "space_group": "P6_3/mmc", "property": "dilute substitutional solute", "of": {"solute": "Si"}, "method": {"name": "r²SCAN supercell, relaxed in a fixed cell and corrected for its strain", "program": "dft", "known_error": "In pure non-magnetic metals, plain r²SCAN missed 22 measured heats of solution by 0.13 eV on average and up to 0.5, 32 changes of volume by 0.6 Å³ and up to 3.8, with transition metals' the worst, and 18 bindings with a vacancy by 0.07 eV and up to 0.2, and all three heats at saturation were 0.3 to 0.7 eV too high; no compound was checked."}, "notes": ["One atom of Si took the place of one of Al or C or Ti in a supercell of 96 atoms that repeats every 10.6 Å, and the atoms were relaxed in the fixed cell. Each of three unlike sites was calculated."], "structure": {"cell": {"a": 3.055, "c": 13.717}, "sites": [["Ti", "4f", "1/3", "2/3", 0.5834], ["Al", "2c", "1/3", "2/3", 0.25], ["C", "2a", 0, 0, 0]], "relaxed_in": "r²SCAN", "starting_structure": "a calculated one from the Materials Project"}, "values": {"replaces": "Al", "heat_of_solution_from_its_element_eV": -1.07, "chemical_potential_of_the_replaced_atom_for_that_heat_from_its_element_eV": -0.83, "heat_of_solution_at_saturation_eV": 0.48, "change_of_volume_Å3_per_solute_atom": -5.0, "strongest_binding_with_a_neighbouring_vacancy_that_is_not_rare_at_that_chemical_potential_eV": -0.02, "that_vacancy_is_of": "C"}, "ground_state": {"method": "r²SCAN", "program": "dft", "energy_above_hull_meV_per_atom": 0, "magnetic_order": "none"}, "notes_on_the_results": {"notes": ["Its heat of solution on Al is −1.07 eV, counted from Si (space group Fd-3m), so dissolving it gives off heat. That is for the growth of the host that favours the solute most, with a chemical potential, counted from the element at 0 K, of −0.83 eV for Al, in equilibrium with solid Ti₃C₂ from Alexandria and solid Ti₃AlC from the Materials Project. The heat would be 1.61 eV on C and 2.33 eV on Ti, in the growth that favours each. So those differences needn't be site preferences. The Si prefers the site of Al to that of C by 2.78 eV where the host is grown poorest in Al, the site of Al to that of C by 2.58 eV where it is poorest in C, and the site of Al to that of C by 2.88 eV where it is poorest in Ti. At saturation the heat on Al is 0.48 eV, with chemical potentials, counted from the elements at 0 K, of −1.10 eV for Si and −0.38 eV for Al, in equilibrium with solid TiAl₂ from the Materials Project, solid Ti₃AlC₂ from the Materials Project and solid Ti₁₅Si₉C (structure by analogy). That heat depends on how stable solid Ti₁₅Si₉C really is, for which only a predicted structure was used. The higher the heat at saturation, the less dissolves.", "With the Si on Al, relaxing moves the nearest atoms: 6 Ti by 0.04 Å inwards; 6 Al by 0.04 Å outwards. The Si stays on the site, and as nearest neighbours has 6 Ti at 2.85 Å and 6 Al at 3.09 Å. By the cell's stress and the host's bulk modulus, each atom of Si would shrink the crystal by 5.0 Å³, or 36% of a mean atom's volume. This state has no moments, and no run started with one on the solute.", "On C the Si would change the volume by +11.7 Å³, and has 6 Ti at 2.31 Å. On Ti it would change the volume by −5.8 Å³, and has 3 C at 1.98 Å.", "Its binding energy with a vacancy of C at 3.86 Å is −0.02 eV, which is too little to tell from none. There the Si, which is on Al, hardly moves towards the empty site or away. With other neighbours it is 0.13 eV for Al at 3.06 Å and 0.04 eV for Ti at 2.89 Å. Each is counted from the solute and the vacancy in cells of their own, with every cell corrected for its strain. A lone vacancy takes 1.30 eV on C, 2.21 eV on Al and 5.34 eV on Ti, in the growth for which the heat of solution is given. The vacancies' order may differ at other chemical potentials. No other form of a vacancy was sought, such as one in which another element's atom has moved in or two neighbours have bonded, and that can be much cheaper. A kind that takes over 0.3 eV more than the cheapest is rare, and its binding doesn't count.", "No site between the atoms was calculated. Each cell without a vacancy was relaxed again after the Si had been pushed 0.3 Å off its place, so that no symmetry could hold it. That gained no more than 0.02 eV. The cells with a vacancy kept their starting symmetry. A lower form may still have been missed. Zero-point motion and the entropy of vibrations are left out."]}, "run_times": {"this_property": ["Choice of a supercell: 2 s on 16 vCPUs (Intel Xeon).", "r²SCAN single point, 4 runs: from 13 s (8 atoms, 2,160 k-points) to 5.7 min (95 atoms, 18 k-points, spin-polarised) on 4 vCPUs, summing to 6.4 min.", "r²SCAN single point, 17 runs: from 59 s (96 atoms, 18 k-points, spin-polarised) to 20 min (95 atoms, 180 k-points) on 16 vCPUs, summing to 68 min.", "r²SCAN relaxation in a fixed cell, 21 runs (18 k-points): from 40 s to 6.3 min (both of those: 96 atoms, 5 steps) on 16 vCPUs, summing to 44 min.", "Together these used 30 vCPU-hours.", "Its runs, timed or not, include those on the perfect crystal, but not any shared ones behind its elements' energies and its competing phases."]}}